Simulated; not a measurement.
{"formula": "Zn2BeO3", "space_group": "Imm2", "property": "point defect", "of": {"defect": "interstitial H"}, "method": {"name": "r²SCAN supercell at one k-point, searched from several starting structures in PBEsol, corrected for its size, and set against HSE06's band edges", "program": "VASP 6.6.1, with our DFT code for the band edges and the permittivity, and pydefect 0.10.1 for the correction", "known_error": "Hydrogen's levels were 0.07 eV from measured ones on average in eight semiconductors, though in wide gaps it came out deep where a shallow state is also seen; formation energies were 0.5 eV off for Schottky and Frenkel pairs, nearly all in halides, and a like calculation of neutral oxygen vacancies was 0.8 eV off."}, "notes": ["Charges from +1 to −1 were calculated, in a supercell of 96 atoms whose images lie 10.6 Å apart. There, at one mean-value k-point, away from Γ, VASP relaxed 13 defect structures with PBEsol, and then, with r²SCAN, the best at each charge that the defect held. A relaxation stops, often at its first step in the second functional, once it is predicted to gain under 4 meV more in the first or 8 meV in the second, and that gain is counted. One that runs out of steps may have up to 50 meV left. The size correction (after Kumagai and Oba) uses a static permittivity of 8.0 to 10.5 by axis.", "Only its likeliest places were calculated, so a lower one may have been missed. Only the nearest neighbours are listed, so longer bonds may be left out. HSE06 often makes so wide a gap too narrow, by a few tenths of an eV or, in the widest, by over 2 eV, so levels may lie further from one edge or both than is given, and one just inside the true gap may be missed. The edges' error also passes into the formation energies of charged states, and of those with a shallow or localised carrier.", "The remaining notes are on the crystal's structure and ground state.", "The gap of an oxide of Zn, Cd, In or tetravalent Sn in r²SCAN is often half the real one."], "structure": {"cell": {"a": 2.985, "b": 9.104, "c": 4.371}, "sites": [["Zn", "4d", 0, 0.3382, 0], ["Be", "2a", 0, 0, 0.0028], ["O", "2b", 0, 0.5, 0.298], ["O", "4d", 0, 0.1483, 0.2114]], "relaxed_in": "r²SCAN", "starting_structure": "a calculated one from the Alexandria database"}, "values": {"host_band_gap_eV": 3.57, "stable_charges": [1, 0], "transition_levels": [{"charges": "+1/0", "above_valence_band_eV": 3.52, "below_conduction_band_eV": 0.06, "kind": "shallow donor"}], "formation_energy_with_fermi_level_at_valence_band_top_eV": {"+1": -1.34, "0": 2.17, "-1": 5.9}, "formation_energy_with_fermi_level_in_mid_gap_eV": 0.44, "growth_for_these_energies": {"favours_the_defect": "most", "chemical_potentials_from_elements_at_0_K_eV": {"H": -0.71}, "in_equilibrium_with": ["H₂ gas at 1000 K and 1 bar"]}}, "ground_state": {"method": "r²SCAN", "program": "our DFT code", "energy_above_hull_meV_per_atom": 64, "magnetic_order": "none"}, "notes_on_the_results": {"notes": ["Aligned by the mean electrostatic potential, HSE06's valence-band top lies 0.93 eV below r²SCAN's, and its conduction-band bottom 0.32 eV above r²SCAN's, whose gap is 2.33 eV with the supercell's settings. Unless it is said below, a deep level stays put while those edges move, so its depth changes by that edge's shift.", "The level (+1/0) is shallow: no deeper state of its electron was found by a search that began in PBEsol, and a hydrogen-like model with a calculated band mass of 0.32 free-electron masses binds it by roughly 0.055 eV. No negative state was found to be stable in the gap (though the crossing (+1/−1) lies only 0.05 eV inside the conduction band).", "At a charge of +1, it has 1 O at 0.98 Å.", "At a charge of −1 it or the atoms near it can rearrange, but the best such structure that was found misses being stable by 0.15 eV where it comes nearest: it has 3 Zn at 1.67 to 1.83 Å and 1 Be at 1.97 Å.", "H₂ is taken as no richer than at 1000 K and 1 bar, and all else is at 0 K. Steam and hydrogen's other gaseous compounds are counted only as solids at 0 K, so in a crystal that hydrogen reduces easily the true formation energy is higher. With the Fermi level less than 1.34 eV above the valence-band top its energy is below zero, so it would form until it had pushed the Fermi level back."]}, "run_times": {"this_property": ["Our DFT code, r²SCAN single point (6 atoms, 144 k-points): 5 s on 4 vCPUs (Intel Xeon 6975P-C).", "Our DFT code, HSE06 single point (6 atoms, 144 k-points): 10 s on 16 vCPUs (AMD EPYC).", "Our DFT code, r²SCAN single point with band energies (6 atoms, 384 k-points, bands at 4 k-points): 4 s on 4 vCPUs (AMD EPYC).", "Our DFT code, r²SCAN DFPT Γ-point phonons, permittivity and Born charges with their ground state (6 atoms, 243 k-points, further k-points of its own for the field's response): 36 s on 4 vCPUs (Intel Xeon 6975P-C).", "pydefect, finite-size charge corrections, 13 runs: 2 to 3 s each on 4 vCPUs (AMD EPYC), summing to 35 s.", "Its runs, timed or not, include those on the perfect crystal, and any on an element, but not those behind its hull of competing phases."]}}